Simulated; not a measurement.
{"formula": "MoRh2Zn", "space_group": "P4/mmm", "property": "orbital make-up of the electronic states", "method": {"name": "r²SCAN, with Löwdin's projections of the states", "program": "our DFT code", "known_error": "In our tests on 61 crystals, our DFT code and VASP agreed within 0.05 eV on a centre and 1 point on a share nine times in ten, but another choice of orbitals often changes a share by 10 to 60% of itself, and typically moves a centre by 0.1 eV, or by 0.3 for an early metal's d and 0.7 for a metal's p."}, "notes": ["Our DFT code projects the states on free atoms' orbitals, made orthogonal by Löwdin's method, and our own script averages over energy, so counts and shares are approximate.", "A shell's centre is the mean energy of the middle 80% of its filled states, over all its element's atoms, and its marks are the means around their 10% and 90% points. Its count includes its share of the bonds, so a formally empty shell has one too.", "In our tests against measurement (in arXiv:1505.05245 and arXiv:2007.11150), r²SCAN put the d states of Zn and Cd 1.6 to 3.2 eV too high.", "Energies are from the Fermi level, and states are counted down to −12 eV, or −17 for Mo 4d and Zn 3d. A shell may have gaps between its marks, so its centre is a mean and needn't be a level. Weight in a distant band can pull a mark far out, and the centre too.", "Densities of states are of both spins, and are converged to about 5%, except beside narrow peaks and in dips. Those at the Fermi level are averaged over about 0.1 eV, so beside a steep edge they take in its tail.", "The rest of the states lies in shells that aren't named, such as most elements' outer s, or in no orbital, as between the atoms. Most metals' empty p shells aren't projected on, so their neighbours' counts and shares take in part of that weight."], "values": {"filled_shells": {"Mo 4d": {"electrons_per_atom": 5.1, "centre_eV": -2.8, "lower_mark_eV": -4.9, "upper_mark_eV": -0.5}, "Rh 4d": {"electrons_per_atom": 8.4, "centre_eV": -2.74, "lower_mark_eV": -5.0, "upper_mark_eV": -0.9}, "Zn 3d": {"electrons_per_atom": 10.0, "centre_eV": -7.05, "lower_mark_eV": -7.4, "upper_mark_eV": -6.1}}, "states_at_the_fermi_level_per_eV_per_atom": 0.55, "mean_states_per_eV_per_atom_in_ranges_from_the_fermi_level": {"−1.5 to 0 eV": 0.99, "−0.3 to 0 eV": 0.66, "0 to 0.3 eV": 0.46, "0 to 1.5 eV": 0.56}, "shares_at_the_fermi_level_percent": {"Rh 4d": 45, "Mo 4d": 38, "Zn 3d": 1, "the rest": 17}, "states_at_the_fermi_level_per_eV_per_atom_of_its_element": {"Mo 4d": 0.84, "Rh 4d": 0.49, "Zn 3d": 0.016}}, "structure": {"cell": {"a": 2.808, "c": 7.069}, "sites": [["Mo", "1a", 0, 0, 0], ["Rh", "2h", 0.5, 0.5, 0.2568], ["Zn", "1b", 0, 0, 0.5]], "relaxed_in": "r²SCAN", "starting_structure": "a calculated one from the Alexandria database"}, "ground_state": {"method": "r²SCAN", "program": "our DFT code", "energy_above_hull_meV_per_atom": 0, "magnetic_order": "none"}, "notes_on_the_results": {"notes": ["Within 1.5 eV of the Fermi level the density of states, per eV and atom and averaged over about 0.1 eV, is highest (1.30) at −1.25 eV. Within 1.5 eV of the Fermi level it is lowest (0.37) at +0.45 eV."]}, "run_times": {"this_property": ["Our DFT code, r²SCAN single point with density of states (4 atoms, 845 k-points, 5,290-point k-mesh for the density of states): 14 s on 4 vCPUs (AMD EPYC)."]}}